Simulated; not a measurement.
{"formula": "BaSr3Zn8", "space_group": "P3m1", "property": "plasma frequency and Fermi velocity", "method": {"name": "r²SCAN", "program": "The DFT code and BoltzTraP2 26.3.1", "known_error": "In our tests on 28 metals, its plasma frequencies missed the measured ones by 13% in the median and were mostly too high, most of all in the magnets Fe and FeSn, at 1.7 and 2.6 times the measured."}, "notes": ["BoltzTraP2 interpolated the bands from 696 irreducible k-points. The sums over the Fermi surface are at 300 K, without spin–orbit coupling. The plasma frequency is Drude's, unscreened. All electrons are taken to have one mean free path λ, which isn't calculated. Correlations that make electrons heavier are left out."], "structure": {"cell": {"a": 5.963, "c": 8.94}, "sites": [["Ba", "1a", 0, 0, 0], ["Sr", "1a", 0, 0, 0.4024], ["Sr", "1b", "1/3", "2/3", 0.5015], ["Sr", "1b", "1/3", "2/3", 0.9019], ["Zn", "1c", "2/3", "1/3", 0.4476], ["Zn", "1c", "2/3", "1/3", 0.9507], ["Zn", "3d", 0.5166, 0.4834, 0.2029], ["Zn", "3d", 0.8152, 0.1848, 0.697]], "relaxed_in": "r²SCAN", "starting_structure": "a calculated one from the Alexandria database"}, "values": {"plasma_frequency_eV": 3.61, "rms_fermi_velocity_1e5_m_per_s": 4.7, "resistivity_times_mean_free_path_1e-16_ohm_m2": 19.2, "lowest_plasma_frequency_eV": 3.1, "highest_plasma_frequency_eV": 3.84, "resistivity_times_mean_free_path_along_best_axis_1e-16_ohm_m2": 17.9, "resistivity_times_mean_free_path_along_worst_axis_1e-16_ohm_m2": 22.6}, "ground_state": {"method": "r²SCAN", "program": "dft", "energy_above_hull_meV_per_atom": 56, "magnetic_order": "none"}, "notes_on_the_results": {"notes": ["The plasma frequency is 3.84 eV in the ab plane and 3.10 along c, with a root mean square of 3.61. On their own k-mesh, these sums have 0.52 states per eV and atom at the Fermi level.", "The resistivity times λ is 17.9 × 10⁻¹⁶ Ω m² in the ab plane and 22.6 along c, with a harmonic mean of 19.2."]}, "run_times": {"this_property": ["r²SCAN single point with band energies, 7 runs (12 atoms, 240 k-points): from 19 s (bands at 38 k-points) to 71 s (bands at 320 k-points) on 16 vCPUs (Intel Xeon), summing to 5.6 min.", "BoltzTraP2, band interpolation and Boltzmann transport, 4 runs (12 atoms, 8 bands): from 5 s (38 irreducible k-points) to 8 s (696 irreducible k-points) on 4 vCPUs (AMD EPYC), summing to 26 s.", "Together these used 92 vCPU-minutes."]}}